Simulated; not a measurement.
{"formula": "Sr2InGe2", "space_group": "P4/mbm", "property": "Bader charges", "method": {"name": "r²SCAN, with Bader's analysis of the density", "program": "our DFT code", "known_error": "In our tests on over 100 crystals, our DFT code's and VASP's mean charges of an element differed by 0.01 e in the median, and by about 0.3 e at most, in perchlorates, where our DFT code's match a calculation with all the electrons."}, "notes": ["A Bader charge is not an oxidation state: in a salt it's usually smaller, and in an alloy it also counts how the atoms share the space.", "Our own script averages the atoms' charges, and gives any maximum of the density on a bond between two like atoms of a non-metal or metalloid to those atoms.", "Electrons between the atoms, as in an electride, count as an atom's unless the density has a maximum there."], "values": {"mean_charges_e": {"Sr": 1.32, "In": -0.38, "Ge": -1.13}, "mean_basin_volumes_Å3": {"Sr": 20.3, "In": 34.0, "Ge": 31.1}}, "structure": {"cell": {"a": 7.541, "c": 4.808}, "sites": [["Sr", "4g", 0.1762, 0.6762, 0], ["In", "2b", 0, 0, 0.5], ["Ge", "4h", 0.3808, 0.8808, 0.5]], "relaxed_in": "r²SCAN", "starting_structure": "a calculated one from the Alexandria database"}, "ground_state": {"method": "r²SCAN", "program": "our DFT code", "energy_above_hull_meV_per_atom": 56, "magnetic_order": "none"}, "run_times": {"this_property": ["Our DFT code, r²SCAN single point with Bader charges (10 atoms, 320 k-points): 26 s on 4 vCPUs (AMD EPYC)."]}}